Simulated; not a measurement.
{"formula": "CaAg2", "space_group": "Imma", "property": "shifts of the vibrations at Γ with pressure", "method": {"name": "harmonic modes at Γ, from force constants by perturbation theory in r²SCAN, in cells with 2% less and more volume, with the shape and atoms relaxed", "program": "The DFT code, with our own scripts for the modes and their slopes", "known_error": "In our only test on a metal, Sb, the slope was nearly twice the measured one, while in 14 insulators without moments, half of 62 measured slopes, all under 10 cm⁻¹ per GPa, were met within 0.4."}, "notes": ["A Grüneisen parameter is −d ln ν/d ln V, and a slope is that times the frequency over the bulk modulus, both at zero pressure and 0 K.", "In our tests, two codes' Grüneisen parameters differed by up to 0.15 for lines above 170 cm⁻¹, and mostly by up to 0.4 for those from 90 to 150, and none under 90 was compared. For a line near 90 cm⁻¹ that pressure softens fast, they were −5.9 and −4.4.", "In our tests on 20 non-magnetic metals in r²SCAN, 1.5 times the k-points along each axis changed the highest line's Grüneisen parameter by 3% or less in 18, and by 10 and 14% in the other two.", "The k-points can move a metal's low modes far: in our tests a denser mesh raised one by half in one metal, and made a large imaginary one real in another."], "caution": "Some of these results are doubtful; see the notes after them.", "structure": {"cell": {"a": 4.688, "b": 7.262, "c": 8.118}, "sites": [["Ca", "4e", 0, 0.25, 0.0466], ["Ag", "8h", 0, 0.0519, 0.6624]], "relaxed_in": "r²SCAN", "starting_structure": "a calculated one from the Materials Project"}, "values": {"highest_mode_slope_cm-1_per_GPa": 6.9, "highest_mode_gruneisen_parameter": 1.97, "least_gruneisen_parameter_of_modes_from_50_cm-1": 0.1, "modes": [{"frequency_cm-1": 58, "symmetry": "B1g", "allowed_in": "Raman", "gruneisen_parameter": 0.8, "slope_cm-1_per_GPa": 0.8, "kinetic_energy_and_motion": "Ag 100%"}, {"frequency_cm-1": 59, "symmetry": "B3g", "allowed_in": "Raman", "gruneisen_parameter": 0.1, "slope_cm-1_per_GPa": 0.2, "kinetic_energy_and_motion": "Ag 100%"}, {"frequency_cm-1": 82, "symmetry": "Ag", "allowed_in": "Raman", "gruneisen_parameter": 2.1, "slope_cm-1_per_GPa": 3.2, "kinetic_energy_and_motion": "Ag 84%, Ca 16%"}, {"frequency_cm-1": 89, "symmetry": "B1u", "allowed_in": "infrared", "gruneisen_parameter": 2.6, "slope_cm-1_per_GPa": 4.3, "kinetic_energy_and_motion": "Ag 95%"}, {"frequency_cm-1": 97, "symmetry": "B2u", "allowed_in": "infrared", "gruneisen_parameter": 1.4, "slope_cm-1_per_GPa": 2.6, "kinetic_energy_and_motion": "Ag 92%"}, {"frequency_cm-1": 123, "symmetry": "B3g", "allowed_in": "Raman", "gruneisen_parameter": 1.8, "slope_cm-1_per_GPa": 4.0, "kinetic_energy_and_motion": "Ag 94%"}, {"frequency_cm-1": 137, "symmetry": "B2u", "allowed_in": "infrared", "gruneisen_parameter": 2.1, "slope_cm-1_per_GPa": 5.5, "kinetic_energy_and_motion": "Ca 76%, Ag 24%"}, {"frequency_cm-1": 139, "symmetry": "B1u", "allowed_in": "infrared", "gruneisen_parameter": 2.0, "slope_cm-1_per_GPa": 5.1, "kinetic_energy_and_motion": "Ca 79%, Ag 21%"}, {"frequency_cm-1": 139, "symmetry": "B2g", "allowed_in": "Raman", "gruneisen_parameter": 1.9, "slope_cm-1_per_GPa": 5.0, "kinetic_energy_and_motion": "Ca 73%, Ag 27%"}, {"frequency_cm-1": 141, "symmetry": "B3u", "allowed_in": "infrared", "gruneisen_parameter": 2.1, "slope_cm-1_per_GPa": 5.4, "kinetic_energy_and_motion": "Ca 84%, Ag 16%"}, {"frequency_cm-1": 150, "symmetry": "Ag", "allowed_in": "Raman", "gruneisen_parameter": 2.0, "slope_cm-1_per_GPa": 5.5, "kinetic_energy_and_motion": "Ag 81%, Ca 19%"}, {"frequency_cm-1": 151, "symmetry": "Au", "allowed_in": "neither Raman nor infrared", "gruneisen_parameter": 1.7, "slope_cm-1_per_GPa": 4.9, "kinetic_energy_and_motion": "Ag 100%"}, {"frequency_cm-1": 153, "symmetry": "Ag", "allowed_in": "Raman", "gruneisen_parameter": 2.0, "slope_cm-1_per_GPa": 5.8, "kinetic_energy_and_motion": "Ca 65%, Ag 35%"}, {"frequency_cm-1": 154, "symmetry": "B2g", "allowed_in": "Raman", "gruneisen_parameter": 1.6, "slope_cm-1_per_GPa": 4.4, "kinetic_energy_and_motion": "Ag 73%, Ca 27%"}, {"frequency_cm-1": 189, "symmetry": "B3g", "allowed_in": "Raman", "gruneisen_parameter": 1.97, "slope_cm-1_per_GPa": 6.9, "kinetic_energy_and_motion": "Ca 94%"}], "bulk_modulus_GPa": 54, "percent_change_of_axes_for_1_percent_of_volume": {"a": 0.27, "b": 0.53, "c": 0.2}}, "ground_state": {"method": "r²SCAN", "program": "dft", "energy_above_hull_meV_per_atom": 0, "magnetic_order": "none"}, "notes_on_the_results": {"notes": ["If it's really a metal, free electrons largely hide the infrared lines.", "A separate calculation of its harmonic spectrum, by frozen waves, found no imaginary mode at its own wavevectors.", "The remaining notes are on the crystal's structure and ground state.", "Learned potentials relaxed some other structures of this formula and put them higher, and DFT didn't calculate them, so one may still be lower."]}, "run_times": {"this_property": ["r²SCAN relaxation in a fixed cell, 8 runs (6 atoms, 648 k-points): from 10 s (2 steps) to 15 s (3 steps) on 16 vCPUs (AMD EPYC), summing to 99 s.", "r²SCAN DFPT Γ-point phonons with their ground state, 3 runs (6 atoms, 648 k-points): 5.2 to 7.4 min each on 16 vCPUs (AMD EPYC), summing to 18 min.", "Together these used 5.3 vCPU-hours."]}}